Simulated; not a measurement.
{"formula": "ZnGa4Al4", "space_group": "I4/mmm", "property": "plasma frequency and Fermi velocity", "method": {"name": "r²SCAN", "program": "The DFT code and BoltzTraP2 26.3.1", "known_error": "In our tests on 28 metals, its plasma frequencies missed the measured ones by 13% in the median and were mostly too high, most of all in the magnets Fe and FeSn, at 1.7 and 2.6 times the measured."}, "notes": ["BoltzTraP2 interpolated the bands from 7017 irreducible k-points. The sums over the Fermi surface are at 300 K, without spin–orbit coupling. The plasma frequency is Drude's, unscreened. All electrons are taken to have one mean free path λ, which isn't calculated. Correlations that make electrons heavier are left out."], "structure": {"cell": {"a": 8.635, "c": 3.973}, "sites": [["Zn", "2a", 0, 0, 0], ["Ga", "8i", 0.3248, 0, 0], ["Al", "8h", 0.3351, 0.3351, 0]], "relaxed_in": "r²SCAN", "starting_structure": "a calculated one from the Alexandria database"}, "values": {"plasma_frequency_eV": 10.58, "rms_fermi_velocity_1e5_m_per_s": 14.0, "resistivity_times_mean_free_path_1e-16_ohm_m2": 6.47, "lowest_plasma_frequency_eV": 10.37, "highest_plasma_frequency_eV": 10.99, "resistivity_times_mean_free_path_along_best_axis_1e-16_ohm_m2": 6.0, "resistivity_times_mean_free_path_along_worst_axis_1e-16_ohm_m2": 6.73}, "ground_state": {"method": "r²SCAN", "program": "dft", "energy_above_hull_meV_per_atom": 96, "magnetic_order": "none"}, "notes_on_the_results": {"notes": ["The plasma frequency is 10.37 eV in the ab plane and 10.99 along c, with a root mean square of 10.58. On their own k-mesh, these sums have 0.36 states per eV and atom at the Fermi level.", "The resistivity times λ is 6.73 × 10⁻¹⁶ Ω m² in the ab plane and 6.00 along c, with a harmonic mean of 6.47."]}, "run_times": {"this_property": ["r²SCAN single point with band energies (9 atoms, 320 k-points, bands at 78 k-points): 11 s on 4 vCPUs (Intel Xeon).", "r²SCAN single point with band energies, 12 runs (9 atoms, 320 k-points): from 5 s (bands at 320 k-points) to 38 s (bands at 2,339 k-points) on 16 vCPUs, summing to 3.8 min.", "BoltzTraP2, band interpolation and Boltzmann transport, 5 runs (9 atoms, 7 bands): from 15 s (78 irreducible k-points) to 58 s (2,418 irreducible k-points) on 4 vCPUs (AMD EPYC), summing to 2.1 min.", "BoltzTraP2, band interpolation and Boltzmann transport (9 atoms, 7 bands, 7,017 irreducible k-points): 4.2 min on 32 vCPUs (AMD EPYC).", "Together these used 3.4 vCPU-hours."]}}